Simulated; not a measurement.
{"formula": "BPO4", "space_group": "I-4", "property": "the gap and the moments in a hybrid functional", "method": {"name": "a hybrid functional, starting from the crystal as relaxed in r²SCAN", "program": "dft", "settings": {"hybrid": "r2SCANh"}, "run_in": "r²SCANh", "as_run": ["The DFT code calculated the crystal as relaxed in r²SCAN, with no atom moved, in r²SCANh, which has 10% exact exchange at every range, with the rest of exchange and correlation from r²SCAN."], "in_general": "Bands and any moments are made self-consistent in the hybrid from the ground state's magnetic order, with atoms held and without spin–orbit coupling. The less a crystal screens, the more exact exchange it needs. In our tests against 125 nonmagnetic solids' measured gaps, HSE06 was mostly nearer where PBE0 gave under 5 eV, which averaged 0.5 too wide. PBE0 was nearer above. Beyond 6.5 eV both fell short. The DFT code gives the levels and the moments, and our own scripts find the band edges among them."}, "notes": ["The DFT code calculated the crystal as relaxed in r²SCAN, with no atom moved, in r²SCANh, which has 10% exact exchange at every range, with the rest of exchange and correlation from r²SCAN."], "structure": {"cell": {"a": 4.352, "c": 6.659}, "sites": [["B", "2a", 0, 0, 0], ["P", "2c", 0, 0.5, 0.25], ["O", "8g", 0.1387, 0.2414, 0.1231]], "relaxed_in": "r²SCAN", "starting_structure": "a measured one from the Crystallography Open Database"}, "values": {"band_gap_by_r²SCANh_in_eV": 9.23}, "notes_on_the_results": {"notes": ["Band gap (r²SCANh): 9.23 eV, indirect, from the zone-boundary point k = (0, 0, 1) to Γ. The least direct gap is 9.45 eV, at Γ. r²SCAN's own gap is 8.26 eV, and its least direct gap is 8.47 eV. Here k is in the reciprocal axes of the conventional cell."]}, "run_times": {"this_calculation": ["r²SCANh single point with band energies (6 atoms, 75 k-points, bands at 6 k-points): 9 s on 16 vCPUs (AMD EPYC)."]}}